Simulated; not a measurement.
{"formula": "LaCoAl4", "space_group": "Pmma", "property": "surface energy and work function", "of": {"face": "(1 0 1)", "terminations": ["La, with Al at 0.34 Å beneath it as cut", "Al, with La at 0.72 Å beneath it as cut"]}, "method": {"name": "r²SCAN on a slab", "program": "dft", "known_error": "In our r²SCAN tests, work functions were 0.2 eV too low on average and up to 0.7 (37 faces of 16 crystals), and five elements' mean surface energies within 21% of measurement; compounds' are untested."}, "notes": ["The slab has no spin, so any moment that Co would take up at the face is left out.", "The surface stress is rough: in our test on one face of a metal, it went from 0.8 to 1.9 N/m with the mesh and the thickness.", "The cut breaks 26.2 La–Al (3.15 to 3.34 Å), 16.7 Al–Al (2.80 to 3.20 Å) and 2.4 Co–Al (2.29 Å) bonds per nm², for the two new faces together.", "The slab's two sides differ, so its energy and stress are their means, and any pair of numbers is in the order of the terminations.", "The slab is bare and stoichiometric. A learned potential (PET-OMat) chose its cut and starting positions, from which r²SCAN relaxed it, with its middle held. A reconstruction may have been missed, and no other thickness was tried."], "values": {"mean_surface_energy_J_per_m2": 1.51, "work_function_eV": [3.02, 3.81], "mean_tensile_surface_stress_averaged_over_directions_N_per_m": 1.8, "outer_atoms_move_out_from_slab_middle_A": [{"La": -0.06}, {"Al": -0.1}]}, "structure": {"cell": {"a": 7.663, "b": 4.037, "c": 7.017}, "sites": [["La", "2e", 0.25, 0, 0.3899], ["Co", "2e", 0.25, 0, 0.8208], ["Al", "2a", 0, 0, 0], ["Al", "2f", 0.25, 0.5, 0.0449], ["Al", "4j", 0.072, 0.5, 0.7142]], "relaxed_in": "r²SCAN", "starting_structure": "a measured one from the Crystallography Open Database", "slab": {"atoms": 24, "thickness_A": 10.3, "surface_cell": {"a": 4.04, "b": 10.39, "gamma": 90.0}}}, "ground_state": {"method": "r²SCAN", "program": "dft", "energy_above_hull_meV_per_atom": 0, "magnetic_order": "none"}, "notes_on_the_results": {"notes": ["Another cut of this face gives 1.5 J/m²."]}, "run_times": {"this_property": ["The learned potential PET-OMat, first guess at the structure, which DFT may not use (12 atoms): 9 s on 4 vCPUs (AMD EPYC).", "The learned potential PET-OMat, screening and relaxations of candidate slabs, 3 runs (at most 112 atoms): from 38 s (1 face) to 3.9 min (13 faces) on 16 vCPUs (AMD EPYC), summing to 5.3 min.", "r²SCAN relaxation in a fixed cell, 6 runs (cell with vacuum): from 19 s (24 atoms, 45 k-points, 5 steps) to 2.1 min (48 atoms, 30 k-points, 8 steps) on 16 vCPUs (AMD EPYC), summing to 5.8 min.", "r²SCAN single point, 12 runs: from 15 s (12 atoms, 1,120 k-points) to 72 s (48 atoms, 56 k-points, cell with vacuum) on 16 vCPUs, summing to 7.6 min.", "Together these used 5.0 vCPU-hours.", "These runs were for 6 cuts of its faces together."]}}